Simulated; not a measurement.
{"formula": "ZnScInS4", "space_group": "Imma", "property": "refractive index and optical absorption", "method": {"name": "r²SCAN by independent particles, moved to HSE06's gap, without excitons, local fields, phonons or spin–orbit coupling", "program": "dft", "known_error": "In our tests on 54 crystals with direct gaps over 1.2 eV, it missed the refractive index measured below the gap by 3% on average, while Abbe numbers were about a quarter too high, and absorption near the edge was often only half the measured."}, "notes": ["The onsets share the error of HSE06's gap. In our tests on 150 semiconductors to which it gave 1 to 4 eV, HSE06 missed the measured gap by 0.3 eV on average, and was up to about 1 eV too narrow in ionic ones.", "The remaining notes are on the crystal's structure and ground state.", "The gap in r²SCAN is typically 20 to 30% too narrow, by our tests."], "values": {"refractive_index_at_long_wavelengths": 2.51, "electronic_permittivity": 6.31, "refractive_index_at_589_nm": 2.69, "refractive_index_at_589_nm_by_polarisation": {"along a": 2.71, "along b": 2.68, "along c": 2.67}, "birefringence_at_long_wavelengths": 0.03, "birefringence_at_589_nm": 0.046, "abbe_number": null, "onset_of_direct_absorption_at_1_per_μm_eV": 2.66, "onset_above_band_gap_eV": 0.28, "onset_of_direct_absorption_at_10_per_μm_eV": 3.4, "direct_absorption_at_589_nm_per_μm": 0, "efficiency_of_an_ideal_solar_cell_0.5_μm_thick_by_direct_absorption_percent": 8.7}, "structure": {"cell": {"a": 7.419, "b": 7.496, "c": 10.636}, "sites": [["Zn", "4e", 0, 0.25, 0.6273], ["Sc", "4c", 0.25, 0.25, 0.25], ["In", "4a", 0, 0, 0], ["S", "8h", 0, 0.0109, 0.2492], ["S", "8i", 0.2438, 0.25, 0.0062]], "relaxed_in": "r²SCAN", "starting_structure": "a calculated one from the Alexandria database"}, "ground_state": {"method": "r²SCAN", "program": "dft", "energy_above_hull_meV_per_atom": 20, "magnetic_order": "none"}, "notes_on_the_results": {"notes": ["Every transition is moved up by 0.71 eV, which makes the least direct gap 2.38 eV, as in HSE06. That is also its band gap.", "The transition across r²SCAN's least direct gap, at Γ, is weak: its Kane energy 2|p|²/m is 0.06 eV, as a mean over polarisations (0.18 along a, 0.00 along b and 0.00 along c). The first transition at that point whose mean Kane energy is 1 eV or more lies 0.26 eV higher.", "Some polarisation reaches 1 per μm at 2.63 eV, and at 2.78 eV all of them do, a spread of 0.15 eV. By axis, it is first reached at 2.63 eV along a, 2.65 eV along b and 2.78 eV along c.", "Up to 9 eV, the mean ε₂, smoothed, has peaks of 6.4 at 4.4 eV and 9.1 at 6.2 eV.", "The mean index rises by 0.1820 from 656 to 486 nm, for an Abbe number of 9.3, which doesn't count, since the crystal absorbs at or near those wavelengths.", "Sunlight (AM1.5G) offers 7.7 mA/cm² above the band gap of 2.38 eV, of which a film 500 nm thick on a mirror, with no reflection at its front, absorbs 4.6. With only the radiative loss of a perfect absorber with that gap, a film's efficiency would be 8.7%."]}, "run_times": {"this_property": ["HSE06 single point with band energies (14 atoms, 3×3×3 k-mesh, bands at 4 k-points): 21 s on 16 vCPUs (AMD EPYC).", "r²SCAN single point with independent-particle optics, 2 runs (14 atoms, 72 k-points): 19 s (1 k-point for the optics, 34 empty bands) and 6.4 min (67 empty bands) on 4 vCPUs (AMD EPYC).", "Together these used 32 vCPU-minutes."]}}